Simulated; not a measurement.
{"film": "amorphous In–Zn oxide (In:Zn = 2:1)", "defect": "one added F", "series": "Added F atoms in amorphous In–Zn oxide (In:Zn = 2:1), from site to site", "method": "Plane-wave PAW DFT in our DFT code, at the one k-point (¼, ¼, ¼) and at the film's own fixed lattice. r²SCAN found the structures, with the middle of a smooth cutoff at 330 eV in the searches and then at 540 eV. HSE06, DD-PBE0 and HISS are single points at those structures, at 510 eV. DD-PBE0 has 1/ε∞ = 0.246 of exact exchange, by the film's calculated ε∞, and HISS is a double range-separated hybrid. An even number of electrons was relaxed without spin, and then tested for a lower magnetic state in r²SCAN, but not in the hybrids. \"HSE06, relaxed\" is no single point, but has each structure converged again in HSE06. At each charge DFT relaxed starting structures about the site. Where a first round of those gave a form of the wanted sort, with an even number of electrons, a learned potential proposed more. The lowest form of that sort was taken, which needn't be the lowest in the cell. Where hops were searched, it then settled, step by step, into any lower minimum that it reaches with its charge kept, either over less than 0.2 eV or, if that minimum is no hop away, by a way no higher than its lowest hop. The film wasn't annealed about it. Only the ion F⁻ was searched, between the film's atoms or in the place of an O that it pushes out. The first starts lay within about 3.5 Å of the chosen O, and were followed wherever they relaxed to. A formation energy has the Fermi level at the same method's conduction edge, counts F from ½F₂ at rest, and has Kumagai and Oba's correction for a charge's images. The edges are from a 2×2×2 mesh through Γ. Electrons that spread over more than a quarter of the atoms are the band's, and give no value. Atoms' charges and spins, lengths and harmonic wavenumbers are r²SCAN's, the last with all but the defect's own atoms held. A free energy adds the ideal gases, those atoms' modes and an O₂'s spin states, less the chosen O's three modes for each O of the film that those atoms include or replace, and no other change in the film's vibrations or edges. To see whether the glass itself had relaxed, each of r²SCAN's forms was undone and relaxed, which can miss a gain. A form one hop away wasn't, and may include one. It's the end of a hop that was recorded, and others may end lower. In, Ga and Zn count as bonded to O, F or N within 2.65, 2.35 and 2.5 Å, and to Cl within 0.35 more. Two anions are bonded within 2.1 Å, or 2.3 with Cl. A metal's count of O leaves out an added O₂. Its bond to O is broken or made if it passes that length by 0.15 Å on both sides. Coordinates are in Å from the middle of the defect's anions, or from the O that has most of a lone hole, as are a form's distances to the chosen site and to other forms. The film's change leaves out any atom that is added or taken out, with its bonds.", "film's_making": "The film is modelled by 8 cubic, periodic and stoichiometric cells of 168 atoms, with no surface and no hydrogen of their own. A learned potential cooled each from a melt, at 30 K/ps from 1,900 to 700 K, at no pressure. Most compositions were cooled more slowly, but those like this one then tend to crystallise. r²SCAN relaxed the cells to zero pressure, though a cube keeps a shear stress of about 1 GPa, and aged them: it put a vacancy (neutral, and +2) or a proton at each O, or a hydride beside each metal atom, relaxed, undid that and relaxed again, and kept any form that was over 0.04 eV lower with no O–O or metal–metal bond. A wider search can still find lower ones. A sputtered or ALD film isn't made so, and its structure may differ.", "known_errors": "At 30 sites of ten such defects in three compositions, r²SCAN's search was repeated with up to twice the starts and other random shakes. Of their 55 forms, 51 kept their energy within 0.05 eV. The other four differed by 0.3 to 0.5 eV (20 to 35% of r²SCAN's mean gap), two each way, so a search can miss a lower form. In cells four times as large, relaxed again in r²SCAN at the lower cutoff and with no new search, 55 formation energies moved by 0.13 eV, and 39 levels by 0.12 (root mean squares; both about 9% of that gap). Those of charged added O, of two holes and of two trapped electrons moved by up to 0.5. At the same structures, 16 r²SCAN levels differed in VASP by 0.04 eV, and 47 formation energies by 0.08 (root mean squares; 3 and 6% of that gap).", "lab_check": "No energy or level of this defect in an amorphous film was compared with a measurement, so those and their trends with composition are unchecked. In crystals, the enthalpies of making ZnF₂ and GaF₃ from their metals' oxides and F₂, with O₂ given off, were compared with measured ones, at 298 K and with r²SCAN's harmonic modes. HSE06's were 2.5% off (0.05 eV for each F; a root mean square), within our bar of 0.2 eV, r²SCAN's and DD-PBE0's 3%, and HISS's 6%. HSE06's gap of amorphous InGaZnO₄ is 21% under measured ones, and DD-PBE0's and HISS's are 8 to 9% over.", "cell": {"atoms": "In48 Zn24 O96", "side_Å": 13.08, "film's_density_g/cm³": 6.48}, "site": "cell 8, site 105, an O that was chosen at random, apart from its cell's others, though its defect then led to a lower form of the cell", "cell's_gap_eV": {"r²SCAN": 0.86, "HSE06": 1.92, "DD-PBE0": 2.57, "HISS": 2.81, "HSE06, relaxed": 2.02}, "calculated_static_permittivity_in_the_correction": 14.2, "charges": [{"charge": "−1", "starting_structures": "45", "it_is": "a fluoride ion", "its_anions": [{"atom": "F", "its_metals_(and_how_many_O_each_has)": "Zn at 2.07 Å (4 O), In at 2.12 Å (4 O), Zn at 2.49 Å (4 O)", "Bader_charge_e": -0.81}], "from_the_chosen_site_Å": 5.44, "film's_change": {"furthest_move": "O by 1.74 Å", "move_over_0.5_Å": "1 O, 3 Zn and 2 In", "bonds_broken": "1 In–O and 4 Zn–O", "bonds_made": "1 In–O and 2 Zn–O"}, "atoms_within_3.5_Å_xyz": "F 0.00 0.00 0.00; Zn 1.45 1.43 0.35; In -0.91 -1.79 0.69; Zn -0.97 1.35 -1.86; O 0.14 2.54 -0.77; Zn 0.63 -1.56 -2.08; O 0.10 0.07 -2.80; O -2.17 -0.45 1.80; O 0.31 -2.79 -0.64; O 0.23 -1.56 2.46; O 0.62 1.94 2.12; In -0.56 0.41 2.97; O 2.84 0.29 1.18; O -2.74 1.33 -1.03; Zn 2.08 -1.13 2.28; Zn -3.08 1.07 0.86", "its_own_atoms'_wavenumbers_cm⁻¹": [423, 212, 152], "formation_energy_eV": {"r²SCAN": -3.23, "HSE06": -3.08, "DD-PBE0": -3.38, "HISS": -3.69, "HSE06, relaxed": -3.05}, "of_which_the_images'_correction_in_r²SCAN_eV": 0.08, "to_add_for_a_free_energy_eV": {"against": "1 bar of F₂"}}], "notes": ["Adding this defect and undoing it lowered the cell by 0.18 eV in r²SCAN, so the search began again from the lower cell, in which the chosen O may have moved, and all values are counted from that.", "At charge −1, this is the form into which it settled while its hops were searched, 0.15 eV under the first search's lowest in r²SCAN.", "At charge −1, the film doesn't go back once the defect is undone, but in r²SCAN stays 0.20 eV over where it began.", "HSE06's relaxation of the perfect film moved an atom by 0.5 Å, so its formation energies may include a change of the film's own."], "note_on_the_runs": "A run of rough relaxations has up to four, with the time of all and the steps of the longest.", "run_times": ["rough r²SCAN relaxations of a search, in our DFT code, 37 runs (168 to 169 atoms): 55 to 2,369 s each on 4 vCPUs (AMD EPYC, AMD EPYC 9755, Intel Xeon).", "relaxations with a learned potential, and not DFT, 2 runs (169 atoms): 7 to 8 s each on one shared H100.", "r²SCAN relaxation and single point, in our DFT code, 5 runs (168 to 169 atoms): 228 to 310 s each on 8 vCPUs (AMD EPYC, AMD EPYC 9755, Intel Xeon 6975P-C).", "single points in HSE06, DD-PBE0, HISS, with the search for lower states, in our DFT code, 3 runs (168 to 169 atoms): 40 to 52 s each on one H100.", "HSE06 relaxation and single point, in our DFT code, 3 runs (168 to 169 atoms): 22 to 24 s each on one H100.", "r²SCAN force constants by finite differences, in our DFT code, 3 runs (168 to 169 atoms): 209 to 273 s each on 8 vCPUs (AMD EPYC, AMD EPYC 9755).", "the molecule F₂ in each method, with its modes, in our DFT code (2 atoms): 208 s on 8 vCPUs (AMD EPYC 9755).", "single points in r²SCAN, HSE06, DD-PBE0, HISS, with the search for lower states, in our DFT code (168 atoms): 128 s on one H100.", "single points in HSE06, with the search for lower states, in our DFT code (168 atoms): 40 s on one H100."]}